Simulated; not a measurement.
{"series": "Responses to fields and strains: Fluorite oxides with 2 Al on cation sites and 1 anion vacancy, in a cell of 32 formula units, as a (001) film at -3% strain", "what_changes": "the host", "about": "These values are gathered from the members' own records, and the series may have further members that aren't given here. A pair of members is compared in the methods that have both. The methods disagree on it if two put it in opposite orders, each by more than any stated margin, and it's otherwise too close to tell if one is within that margin. Signs are counted likewise. A percentage is null where the mean size is within the margin. Agreement between methods doesn't show that they're right.", "quantities": [{"quantity": "the polar phase's static permittivity normal to the film", "methods_and_checks": ["DFT, for one domain at 0 K, from structures that the learned potential PET-MAD proposed. Each functional has its own relaxations. Against measurements, the static permittivity of stress-free cells in r²SCAN+rVV10 had errors of −31 to +145% (8 values) in HfO2 and its alloys and −11 to +27% (6 values) in ZrO2 and its alloys."], "members": [{"member": "Hf0.5Zr0.5O2", "r²SCAN+rVV10": 27.1, "r²SCAN": 28.1, "PBEsol": 28.0, "LDA": 27.3}, {"member": "HfO2", "r²SCAN+rVV10": 24.9, "r²SCAN": 25.4, "PBEsol": 26.2, "LDA": 25.3}, {"member": "ZrO2", "r²SCAN+rVV10": 32.1, "r²SCAN": 34.3, "PBEsol": 33.4, "LDA": 31.3}], "agreement": {"margin": 0.3, "all methods": {"on_each_member's_sign": {"agree": 3, "disagree": 0}, "on_each_pair's_order": {"agree": 3, "disagree": 0}}, "r²SCAN against r²SCAN+rVV10": {"on_each_member's_sign": {"agree": 3, "disagree": 0}, "on_each_pair's_order": {"agree": 3, "disagree": 0}, "mean_difference": 1.23, "mean_absolute_difference_as_percent_of_the_mean_size": 4.4, "mean_absolute_difference_in_changes_between_members_as_percent_of_their_mean_size": 23.6}, "PBEsol against r²SCAN+rVV10": {"on_each_member's_sign": {"agree": 3, "disagree": 0}, "on_each_pair's_order": {"agree": 3, "disagree": 0}, "mean_difference": 1.17, "mean_absolute_difference_as_percent_of_the_mean_size": 4.2, "mean_absolute_difference_in_changes_between_members_as_percent_of_their_mean_size": 5.6}, "LDA against r²SCAN+rVV10": {"on_each_member's_sign": {"agree": 3, "disagree": 0}, "on_each_pair's_order": {"agree": 3, "disagree": 0}, "mean_difference": -0.0667, "mean_absolute_difference_as_percent_of_the_mean_size": 1.7, "mean_absolute_difference_in_changes_between_members_as_percent_of_their_mean_size": 16.7}}}, {"quantity": "the polar phase's e33, in C/m²", "methods_and_checks": ["DFT, for one domain at 0 K, from structures that the learned potential PET-MAD proposed. Each functional has its own relaxations. Signs are for an axis along the polarisation, as counted from the fluorite structure. This quantity wasn't checked against measurements in HfO2 or ZrO2."], "members": [{"member": "Hf0.5Zr0.5O2", "r²SCAN+rVV10": -0.21, "r²SCAN": -0.14, "PBEsol": -0.07, "LDA": -0.25}, {"member": "HfO2", "r²SCAN+rVV10": -0.08, "r²SCAN": -0.03, "PBEsol": 0.05, "LDA": -0.1}, {"member": "ZrO2", "r²SCAN+rVV10": -0.28, "r²SCAN": -0.18, "PBEsol": -0.13, "LDA": -0.44}], "agreement": {"margin": 0.015, "all methods": {"on_each_member's_sign": {"agree": 2, "disagree": 1}, "on_each_pair's_order": {"agree": 3, "disagree": 0}}, "r²SCAN against r²SCAN+rVV10": {"on_each_member's_sign": {"agree": 3, "disagree": 0}, "on_each_pair's_order": {"agree": 3, "disagree": 0}, "mean_difference": 0.0733, "mean_absolute_difference_as_percent_of_the_mean_size": 38.6, "mean_absolute_difference_in_changes_between_members_as_percent_of_their_mean_size": 25.0}, "PBEsol against r²SCAN+rVV10": {"on_each_member's_sign": {"agree": 2, "disagree": 1}, "on_each_pair's_order": {"agree": 3, "disagree": 0}, "mean_difference": 0.14, "mean_absolute_difference_as_percent_of_the_mean_size": 73.7, "mean_absolute_difference_in_changes_between_members_as_percent_of_their_mean_size": 10.0}, "LDA against r²SCAN+rVV10": {"on_each_member's_sign": {"agree": 3, "disagree": 0}, "on_each_pair's_order": {"agree": 3, "disagree": 0}, "mean_difference": -0.0733, "mean_absolute_difference_as_percent_of_the_mean_size": 38.6, "mean_absolute_difference_in_changes_between_members_as_percent_of_their_mean_size": 70.0}}}, {"quantity": "the polar phase's d33 with its plane clamped, in pm/V", "methods_and_checks": ["DFT, for one domain at 0 K, from structures that the learned potential PET-MAD proposed. Each functional has its own relaxations. Signs are for an axis along the polarisation, as counted from the fluorite structure. This quantity wasn't checked against measurements in HfO2 or ZrO2."], "members": [{"member": "Hf0.5Zr0.5O2", "r²SCAN+rVV10": -0.51, "r²SCAN": -0.42, "PBEsol": -0.2, "LDA": -0.57}, {"member": "HfO2", "r²SCAN+rVV10": -0.2, "r²SCAN": -0.1, "PBEsol": 0.11, "LDA": -0.24}, {"member": "ZrO2", "r²SCAN+rVV10": -0.73, "r²SCAN": -0.61, "PBEsol": -0.36, "LDA": -1.04}], "agreement": {"margin": 0.05, "all methods": {"on_each_member's_sign": {"agree": 2, "disagree": 1}, "on_each_pair's_order": {"agree": 3, "disagree": 0}}, "r²SCAN against r²SCAN+rVV10": {"on_each_member's_sign": {"agree": 3, "disagree": 0}, "on_each_pair's_order": {"agree": 3, "disagree": 0}, "mean_difference": 0.103, "mean_absolute_difference_as_percent_of_the_mean_size": 21.5, "mean_absolute_difference_in_changes_between_members_as_percent_of_their_mean_size": 5.7}, "PBEsol against r²SCAN+rVV10": {"on_each_member's_sign": {"agree": 2, "disagree": 1}, "on_each_pair's_order": {"agree": 3, "disagree": 0}, "mean_difference": 0.33, "mean_absolute_difference_as_percent_of_the_mean_size": 68.8, "mean_absolute_difference_in_changes_between_members_as_percent_of_their_mean_size": 11.3}, "LDA against r²SCAN+rVV10": {"on_each_member's_sign": {"agree": 3, "disagree": 0}, "on_each_pair's_order": {"agree": 3, "disagree": 0}, "mean_difference": -0.137, "mean_absolute_difference_as_percent_of_the_mean_size": 28.5, "mean_absolute_difference_in_changes_between_members_as_percent_of_their_mean_size": 50.9}}}, {"quantity": "the tetragonal phase's static permittivity normal to the film, with its fourfold axis along the film's normal", "methods_and_checks": ["DFT, for one domain at 0 K, from structures that the learned potential PET-MAD proposed. Each functional has its own relaxations. Against measurements, the static permittivity of stress-free cells in r²SCAN+rVV10 had errors of −31 to +145% (8 values) in HfO2 and its alloys and −11 to +27% (6 values) in ZrO2 and its alloys."], "members": [{"member": "Hf0.5Zr0.5O2", "note": "In r²SCAN+rVV10, r²SCAN and PBEsol the tetragonal cell has distorted with the cell's own period, and only 34 to 65% of the Hf and Zr that could have eight bonds keep them. That can halve its permittivity. The other methods are in a less distorted form.", "r²SCAN+rVV10": 18.1, "r²SCAN": 18.2, "PBEsol": 19.3, "LDA": 19.1}, {"member": "HfO2", "note": "In every method the tetragonal cell has distorted with the cell's own period, and only 42 to 46% of the Hf and Zr that could have eight bonds keep them. That can halve its permittivity.", "r²SCAN+rVV10": 19.9, "r²SCAN": 20.5, "PBEsol": 21.5, "LDA": 20.3}, {"member": "ZrO2", "note": "In r²SCAN the tetragonal cell has distorted with the cell's own period, and only 72% of the Hf and Zr that could have eight bonds keep them. That can halve its permittivity. The other methods are in a less distorted form.", "r²SCAN+rVV10": 18.5, "r²SCAN": 18.6, "PBEsol": 19.8, "LDA": 20.1}], "agreement": {"margin": 0.2, "all methods": {"on_each_member's_sign": {"agree": 3, "disagree": 0}, "on_each_pair's_order": {"agree": 2, "disagree": 0, "too_close_to_tell": 1}}, "r²SCAN against r²SCAN+rVV10": {"on_each_member's_sign": {"agree": 3, "disagree": 0}, "on_each_pair's_order": {"agree": 3, "disagree": 0}, "mean_difference": 0.267, "mean_absolute_difference_as_percent_of_the_mean_size": 1.4, "mean_absolute_difference_in_changes_between_members_as_percent_of_their_mean_size": 27.8}, "PBEsol against r²SCAN+rVV10": {"on_each_member's_sign": {"agree": 3, "disagree": 0}, "on_each_pair's_order": {"agree": 3, "disagree": 0}, "mean_difference": 1.37, "mean_absolute_difference_as_percent_of_the_mean_size": 7.3, "mean_absolute_difference_in_changes_between_members_as_percent_of_their_mean_size": 22.2}, "LDA against r²SCAN+rVV10": {"on_each_member's_sign": {"agree": 3, "disagree": 0}, "on_each_pair's_order": {"agree": 2, "disagree": 0, "too_close_to_tell": 1}, "mean_difference": 1.0, "mean_absolute_difference_as_percent_of_the_mean_size": 5.3, "mean_absolute_difference_in_changes_between_members_as_percent_of_their_mean_size": 66.7}}}, {"quantity": "the monoclinic phase's static permittivity normal to the film, with its long axis (when stress-free) along the film's normal and its twofold axis in the film's plane", "methods_and_checks": ["DFT, for one domain at 0 K, from structures that the learned potential PET-MAD proposed. Each functional has its own relaxations. Against measurements, the static permittivity of stress-free cells in r²SCAN+rVV10 had errors of −31 to +145% (8 values) in HfO2 and its alloys and −11 to +27% (6 values) in ZrO2 and its alloys."], "members": [{"member": "Hf0.5Zr0.5O2", "r²SCAN+rVV10": 15.2, "r²SCAN": 15.4, "PBEsol": 15.8, "LDA": 15.1}, {"member": "HfO2", "r²SCAN+rVV10": 14.5, "r²SCAN": 14.8, "PBEsol": 15.2, "LDA": 14.5}, {"member": "ZrO2", "r²SCAN+rVV10": 15.9, "r²SCAN": 16.2, "PBEsol": 16.5, "LDA": 15.8}], "agreement": {"margin": 0.2, "all methods": {"on_each_member's_sign": {"agree": 3, "disagree": 0}, "on_each_pair's_order": {"agree": 3, "disagree": 0}}, "r²SCAN against r²SCAN+rVV10": {"on_each_member's_sign": {"agree": 3, "disagree": 0}, "on_each_pair's_order": {"agree": 3, "disagree": 0}, "mean_difference": 0.267, "mean_absolute_difference_as_percent_of_the_mean_size": 1.8, "mean_absolute_difference_in_changes_between_members_as_percent_of_their_mean_size": 7.1}, "PBEsol against r²SCAN+rVV10": {"on_each_member's_sign": {"agree": 3, "disagree": 0}, "on_each_pair's_order": {"agree": 3, "disagree": 0}, "mean_difference": 0.633, "mean_absolute_difference_as_percent_of_the_mean_size": 4.2, "mean_absolute_difference_in_changes_between_members_as_percent_of_their_mean_size": 7.1}, "LDA against r²SCAN+rVV10": {"on_each_member's_sign": {"agree": 3, "disagree": 0}, "on_each_pair's_order": {"agree": 3, "disagree": 0}, "mean_difference": -0.0667, "mean_absolute_difference_as_percent_of_the_mean_size": 0.4, "mean_absolute_difference_in_changes_between_members_as_percent_of_their_mean_size": 7.1}}}]}